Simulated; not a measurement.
{"film": "amorphous In–Ga–Zn oxide (In:Ga:Zn = 1:3:6)", "defect": "one H in an oxygen vacancy", "method": "Plane-wave PAW DFT in VASP 6.6.1, with the potentials In_d, Ga_d_GW, Zn, O and H, at 450 eV, in a periodic amorphous cell of about 72 metal atoms, made self-consistent at the one k-point (¼, ¼, ¼). Each run begins with a rough one in PBEsol, which in a charged cell gives a BRMIX warning, as it starts from neutral atoms. Every run is a single point at a structure that r²SCAN relaxed in our DFT code, in a cell that a learned potential had quenched. A defect's structure is a minimum from a search about one site. It needn't be the lowest there, nor its charge the stable one. The cell has one defect for about 100 O, and a uniform background cancels any charge. Its O are matched to the perfect film's by the least movement, which also names any vacant site, and a distance from the defect is from the nearest of that site and its H. r²SCAN and LAK are meta-GGAs, and HSE06 is a screened hybrid. A hyperfine coupling, as ESR or ENDOR sees it, is between the cell's one unpaired electron and a nucleus, with the atoms at rest, scalar relativity and no spin–orbit coupling. It has an isotropic (Fermi contact) part and a dipolar one, and its principal values include both. The core's polarisation is included for O, and left out for the metals. The nuclear g-factors are 5.586 for ¹H, −0.758 for ¹⁷O, 1.231 for ¹¹⁵In, 1.344 for ⁶⁹Ga and 0.350 for ⁶⁷Zn, from PySCF's table. An atom's spin is that within its own sphere, so the atoms' spins add up to less than one, and H's small sphere holds only about 37% of a neutral H atom's. The spread is the share of the atoms over which the spin lies, by the participation ratio of their spins' sizes. The pattern's standard deviation is that in field of all the ESR lines together, resolved splittings included, from the couplings of all the cell's In, Ga and H, taken as those isotopes, over all directions, at a g of 2 and in a much greater field. It isn't one line's width, and where one nucleus gives most of it, ESR may see separate lines. In, Ga and Zn count as bonded to O within 2.65, 2.35 and 2.5 Å, and to H within 2.45, 2.2 and 2.25, and H to O within 1.3. Sites with no such form, which can be most of them, give no value. Two sites that lead to one form count once, and a quantity is over those that have it in all its methods.", "film's_making": "The film is modelled by 8 cubic, periodic and stoichiometric cells of 154 atoms, with no surface and no hydrogen of their own. A learned potential cooled each from a melt, at 10 K/ps from 1,900 to 700 K, at no pressure. r²SCAN relaxed the cells to zero pressure, though a cube keeps a shear stress of about 1 GPa, and aged them: it put a vacancy (neutral, and +2) or a proton at each O, or a hydride beside each metal atom, relaxed, undid that and relaxed again, and kept any form that was over 0.04 eV lower with no O–O or metal–metal bond. A wider search can still find lower ones. A sputtered or ALD film isn't made so, and its structure may differ.", "known_errors": "Such a form is almost never the stable one, and many sites have none. Of about 2,100, 99% lay over the mean of the two neighbouring charges in HSE06, and a neutral H atom by 1.7 to 3.2 eV. In eight small radicals in r²SCAN, each element's largest principal values were on average within 3% of those of PySCF with all electrons. In another, whose spin lies in a p orbital of O, r²SCAN's isotropic part there was 50% too large, and HSE06's 4%. At a Zn with spin in its d shell, the core's term that is left out can exceed the isotropic coupling. In six defects' cells in r²SCAN, four k-points moved the largest isotropic coupling by at most 3%, though in three the gap closed, so a larger cell, which wasn't tried, might not hold the electron so. LAK's and HSE06's values are at r²SCAN's structure, and would differ at their own. No second code has repeated a film.", "lab_check": "Against the largest principal values at ten nuclei, of interstitial Zn in ZnSe, H in CaF₂, muonium in MgO and the radicals ZnH, GaO and InO, HSE06's median miss was 5%, with eight within 30%, which passes our bars of 15% and three quarters. r²SCAN's was 5%, and LAK's 6%. But the only Ga and In among them, in GaO and InO, were 46 and 68% too small in HSE06, 30 and 44% in r²SCAN, and 10 and 12% in LAK. We found no measured coupling of a vacancy, or in a film.", "summary_of": "Hyperfine couplings", "density_g/cm³": 5.44, "cells": 8, "the standard deviation of the whole ESR pattern at charge 0 (with one electron trapped on metals), in mT": {"values": 28, "how_many_of_those_are_of_a_form_that": {"is shallow in r²SCAN, and may ionise in a larger cell": 13, "lies over another that a wider search found at its site": 8}, "mean": {"r²SCAN": 130.0, "LAK": 135.2, "HSE06": 140.9}, "standard_deviation": {"r²SCAN": 178.4, "LAK": 187.8, "HSE06": 198.3}, "least": {"r²SCAN": 3.5, "LAK": 2.8, "HSE06": 2.7}, "most": {"r²SCAN": 670.9, "LAK": 697.8, "HSE06": 719.4}}, "¹H's isotropic coupling at an H that isn't a hydroxyl's at charge 0 (with one electron trapped on metals), in MHz": {"values": 28, "how_many_of_those_are_of_a_form_that": {"is shallow in r²SCAN, and may ionise in a larger cell": 13, "lies over another that a wider search found at its site": 8}, "mean": {"r²SCAN": 59, "LAK": 54, "HSE06": 53}, "standard_deviation": {"LAK": 61}, "least": {"r²SCAN": 3, "LAK": 2, "HSE06": 2}, "mean_by_the_atom's_neighbours,_or_for_a_hydroxyl's_H_by_its_O's": {"GaZn (9 values)": {"r²SCAN": 49, "LAK": 43, "HSE06": 44}, "InZn (5 values)": {"r²SCAN": 71, "LAK": 68, "HSE06": 63}}}, "¹¹⁵In's isotropic coupling at the metal with the most spin at charge 0 (with one electron trapped on metals), in MHz": {"values": 4, "how_many_of_those_are_of_a_form_that": {"is shallow in r²SCAN, and may ionise in a larger cell": 4, "lies over another that a wider search found at its site": 1}, "mean": {"r²SCAN": 5262, "LAK": 5531, "HSE06": 5868}, "standard_deviation": {"r²SCAN": 1126, "LAK": 1137, "HSE06": 989}, "least": {"r²SCAN": 4137, "LAK": 4256, "HSE06": 4718}, "most": {"r²SCAN": 6538, "LAK": 6799, "HSE06": 7011}}, "⁶⁷Zn's isotropic coupling at the metal with the most spin at charge 0 (with one electron trapped on metals), in MHz": {"values": 8, "how_many_of_those_are_of_a_form_that": {"is shallow in r²SCAN, and may ionise in a larger cell": 5, "lies over another that a wider search found at its site": 2}, "mean": {"r²SCAN": 335, "LAK": 339, "HSE06": 343}, "standard_deviation": {"r²SCAN": 71, "LAK": 72, "HSE06": 76}, "most": {"r²SCAN": 451, "LAK": 456, "HSE06": 474}}, "⁶⁹Ga's isotropic coupling at the metal with the most spin at charge 0 (with one electron trapped on metals), in MHz": {"values": 16, "how_many_of_those_are_of_a_form_that": {"is shallow in r²SCAN, and may ionise in a larger cell": 4, "lies over another that a wider search found at its site": 5}, "standard_deviation": {"r²SCAN": 737, "LAK": 787, "HSE06": 767}, "least": {"r²SCAN": 1009, "LAK": 1037, "HSE06": 1046}, "most": {"r²SCAN": 3758, "LAK": 3956, "HSE06": 3925}, "mean_by_the_atom's_neighbours,_or_for_a_hydroxyl's_H_by_its_O's": {"3 O (13 values)": {"r²SCAN": 1982, "LAK": 2086, "HSE06": 2080}, "3 O and 1 H (3 values)": {"r²SCAN": 1596, "LAK": 1663, "HSE06": 1639}}}}